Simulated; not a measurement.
{"formula": "AgSnO(PO4)", "space_group": "C2/c", "property": "point defect", "of": {"defect": "Sn vacancy"}, "method": {"name": "r²SCAN supercell at one k-point, searched from several starting structures in PBEsol, corrected for its size, and set against HSE06's band edges", "program": "VASP 6.6.1, with our DFT code for the band edges and the permittivity, and pydefect 0.10.1 for the correction", "known_error": "This sort of defect wasn't checked systematically, but donors' levels deeper than 0.1 eV were 0.4 eV from measured ones on average, and anion vacancies' 0.6 eV, and localised holes were up to 0.8 eV too deep; formation energies were 0.5 eV off for Schottky and Frenkel pairs, nearly all in halides, and a like calculation of neutral oxygen vacancies was 0.8 eV off."}, "notes": ["Charges from +2 to −4 were calculated, in a supercell of 80 atoms whose images lie 10.3 Å apart. There, at one mean-value k-point, away from Γ, VASP relaxed 54 defect structures with PBEsol, and then, with r²SCAN, the best at each charge that the defect held. A relaxation stops, often at its first step in the second functional, once it is predicted to gain under 4 meV more in the first or 8 meV in the second, and that gain is counted. One that runs out of steps may have up to 50 meV left. The size correction (after Kumagai and Oba) uses a static permittivity of 8.1 to 11.5 by axis.", "The remaining notes are on the crystal's structure and ground state.", "r²SCAN puts Cu's and Ag's filled d levels too high, so such a compound's gap is typically 0.8 to 1.5 eV too narrow, and can close."], "caution": "Some of these results are doubtful; see the notes after them.", "structure": {"cell": {"a": 6.944, "b": 8.795, "c": 7.253, "beta": 116.1}, "sites": [["Ag", "4e", 0, 0.3363, 0.25], ["Sn", "4a", 0, 0, 0], ["P", "4e", 0, 0.6818, 0.25], ["O", "4e", 0, 0.0827, 0.25], ["O", "8f", 0.0905, 0.2173, 0.6317], ["O", "8f", 0.1779, 0.4233, 0.9006]], "relaxed_in": "r²SCAN", "starting_structure": "a calculated one from the Alexandria database"}, "values": {"host_band_gap_eV": 3.19, "stable_charges": [-1, -2, -3], "further_charges_may_be_stable": true, "transition_levels": [{"charges": "-1/-2", "above_valence_band_eV": null, "below_conduction_band_eV": null}, {"charges": "-2/-3", "above_valence_band_eV": null, "below_conduction_band_eV": null}], "formation_energy_with_fermi_level_at_valence_band_top_eV": {"-1": null, "-2": 5.7, "-3": 8.0, "-4": 11.53}, "formation_energy_with_fermi_level_in_mid_gap_eV": 2.51, "growth_for_these_energies": {"chemical_potentials_from_elements_at_0_K_eV": {"Sn": -3.84}, "in_equilibrium_with": ["the phases into which the crystal would decompose, in its place", "elemental Ag", "solid SnO₂ from the Materials Project", "solid Ag₃PO₄ (structure by analogy)", "solid AgSn₂(PO₄)₃ (structure by analogy)"]}, "unpaired_electrons": {"-2": 0, "-3": 1}}, "ground_state": {"method": "r²SCAN", "program": "our DFT code", "energy_above_hull_meV_per_atom": 30, "magnetic_order": "none"}, "notes_on_the_results": {"notes": ["Aligned by the mean electrostatic potential, HSE06's valence-band top lies 0.94 eV below r²SCAN's, and its conduction-band bottom 0.35 eV above r²SCAN's, whose gap is 1.91 eV with the supercell's settings. These values leave out spin–orbit coupling, which narrows the ground state's gap by 0.06 eV. Unless it is said below, a deep level stays put while those edges move, so its depth changes by that edge's shift.", "The level (−1/−2) isn't settled: at a charge of −1, its hole might trap itself in so polar a crystal, and no distortion that would trap it was calculated. The level (−2/−3) isn't settled, since if the localised hole comes out too deep, it comes out too near the valence band. The crossing (−2/−4) doesn't depend on that, and lies 2.91 eV above the valence-band top. It isn't known whether the defect can turn positive.", "At a charge of −4, one Ag atom nearby moves 1.9 Å towards the site, and then has 4 O at 2.13 to 2.49 Å, while one other Ag atom moves 1.9 Å towards the site. At a charge of −2, one Ag atom nearby moves 3.3 Å, into the empty site, and then has 5 O at 1.98 to 2.40 Å. At a charge of −3 the defect has the localised hole. 67% of its orbital is on one Ag, with 14% in all on two O nearby. The Ag's 4 bonds to O, of 2.13 to 2.49 Å, change by between −0.41 and +0.28 Å. The Ag moves 1.34 Å relative to those neighbours.", "By these energies the crystal can't form from O₂ at 1000 K and 1 bar (−1.10 eV for O), so, of the growths that its competing phases allow, the one that needs the least of that gas is taken, whether or not it is the best. These energies put the crystal 30 meV per atom above its competing phases of other formulas, so it is taken as level with them, which narrows the chemical potentials' range or fixes them.", "At a charge of −2 or above, the vacancy's holes can bond the anions around it in many ways. So further starting structures brought those anions together, or moved one towards the empty site. The most promising new structures, if any, were also relaxed in r²SCAN, and count where it finds them clearly lower. A still lower one isn't ruled out. Not every starting structure settled in the search for a distortion that traps a hole at a charge of −4, so a lower state at a charge of −3 may have been missed.", "These further numbers aren't settled. States at a charge of 0 and −1 aren't counted, since this method can't put a further, loosely held hole on the same footing as the trapped first one. If they are counted, then by r²SCAN's own states, at +2, +1, 0, −1, −2, −3 and −4, without the trapped one, (0/−1) lies 0.10 eV above the valence-band top, and (−1/−2) lies 0.38 eV above the valence-band top. A carrier in a wide orbital is counted from its band edge there, and moves with it from r²SCAN to HSE06. The energy of so spread a hole depends on the cell. At its one k-point, the perfect crystal's highest filled level lies 0.07 eV below the valence-band top. At a charge of −3 the search for a trapped hole found one that is bound by 3.54 eV, but its level reached the gap's other edge, where this method can't follow it.", "With the Fermi level at the valence-band top, Ag on Sn's site and a distant vacancy of Ag together cost 1.5 eV less, so there this vacancy may turn into such a pair. By this method a hole also traps itself in the perfect crystal, by 0.87 eV, so no more than the rest of its depth binds it to the defect. Whether a charge more positive than −1 is stable isn't known, since that turns on an energy that this method can't give.", "These numbers aren't settled, and are only for information. With the Fermi level at the valence-band top, the formation energy came out at 5.20 eV or less at a charge of 0 and 5.45 eV or less at −1. A bound isn't a run's energy, but that of the next charge with a weakly bound carrier added. Counted from the valence-band top, the runs put the level (−2/−3) at 2.30 eV.", "With the Fermi level less than 0.53 eV below the conduction-band bottom its energy is below zero, so it would form until it had pushed the Fermi level back.", "The size correction reaches 4.0 eV, so the energy at a charge of −4 is less sure. At a charge of −2 it has in effect become Ag on Sn's site beside a vacancy of Ag. No barrier to that change was calculated, so a plain vacancy may persist, with other levels. Only the nearest neighbours are listed, so longer bonds may be left out. HSE06 often makes so wide a gap too narrow, by a few tenths of an eV or, in the widest, by over 2 eV, so levels may lie further from one edge or both than is given, and one just inside the true gap may be missed. The edges' error also passes into the formation energies of charged states, and of those with a shallow or localised carrier."]}, "run_times": {"this_property": ["Our DFT code, r²SCAN single point (16 atoms, 48 k-points): 16 s on 4 vCPUs (Intel Xeon).", "Our DFT code, HSE06 single point with band energies (16 atoms, 48 k-points, bands at 2 k-points): 29 s on 16 vCPUs (AMD EPYC).", "Our DFT code, r²SCAN single point with band energies (16 atoms, 100 k-points, bands at 4 k-points): 20 s on 4 vCPUs (Intel Xeon).", "Our DFT code, r²SCAN DFPT Γ-point phonons, permittivity and Born charges with their ground state (16 atoms, 84 k-points, further k-points of its own for the field's response): 1.9 min on 16 vCPUs (Intel Xeon).", "pydefect, finite-size charge corrections, 54 runs: 2 to 4 s each on 4 vCPUs, summing to 2.1 min.", "Its runs, timed or not, include those on the perfect crystal, and any on an element, but not those behind its hull of competing phases."]}}